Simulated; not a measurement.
{"formula": "SrCu2As2", "space_group": "I4/mmm", "property": "plasma frequency and Fermi velocity", "method": {"name": "r²SCAN", "program": "The DFT code and BoltzTraP2 26.3.1", "known_error": "In our tests on 28 metals, its plasma frequencies missed the measured ones by 13% in the median and were mostly too high, most of all in the magnets Fe and FeSn, at 1.7 and 2.6 times the measured."}, "notes": ["BoltzTraP2 interpolated the bands from 187 irreducible k-points. The sums over the Fermi surface are at 300 K, without spin–orbit coupling. The plasma frequency is Drude's, unscreened. All electrons are taken to have one mean free path λ, which isn't calculated. Correlations that make electrons heavier are left out.", "The remaining notes are on the crystal's structure and ground state.", "A real form can lie above another if it is made at high pressure or temperature. DFT can also misrank two forms, as r²SCAN puts rutile above anatase, and hcp Co above bcc."], "caution": "The crystal's structure or ground state is in some doubt; see the notes after the results.", "structure": {"cell": {"a": 4.193, "c": 10.779}, "sites": [["Sr", "2a", 0, 0, 0], ["Cu", "4d", 0, 0.5, 0.25], ["As", "4e", 0, 0, 0.3704]], "relaxed_in": "r²SCAN", "starting_structure": "a calculated one from the Materials Project"}, "values": {"plasma_frequency_eV": 3.65, "rms_fermi_velocity_1e5_m_per_s": 5.47, "resistivity_times_mean_free_path_1e-16_ohm_m2": 21.1, "lowest_plasma_frequency_eV": 3.28, "highest_plasma_frequency_eV": 3.83, "resistivity_times_mean_free_path_along_best_axis_1e-16_ohm_m2": 19.3, "resistivity_times_mean_free_path_along_worst_axis_1e-16_ohm_m2": 26.0}, "ground_state": {"method": "r²SCAN", "program": "dft", "energy_above_hull_meV_per_atom": 11, "magnetic_order": "none"}, "notes_on_the_results": {"notes": ["The plasma frequency is 3.83 eV in the ab plane and 3.28 along c, with a root mean square of 3.65.", "The resistivity times λ is 19.3 × 10⁻¹⁶ Ω m² in the ab plane and 26.0 along c, with a harmonic mean of 21.1.", "The remaining notes are on the crystal's structure and ground state.", "The crystal lies 11 meV per atom above another structure of this formula, one built by analogy with a form of SrCu₂Sb₂, in space group P4/nmm."]}, "run_times": {"this_property": ["r²SCAN single point with band energies, 3 runs (5 atoms, 512 k-points): from 6 s (bands at 89 k-points) to 30 s (bands at 320 k-points) on 4 vCPUs (AMD EPYC), summing to 44 s.", "BoltzTraP2, band interpolation and Boltzmann transport, 2 runs (5 atoms, 3 bands): 6 s (89 irreducible k-points) and 7 s (187 irreducible k-points) on 4 vCPUs (AMD EPYC).", "Together these used 3.8 vCPU-minutes."]}}